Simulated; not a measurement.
{"formula": "NbVW4Mo2", "space_group": "P-4m2", "property": "plasma frequency and Fermi velocity", "method": {"name": "r²SCAN", "program": "The DFT code and BoltzTraP2 26.3.1", "known_error": "In our tests on 28 metals, its plasma frequencies missed the measured ones by 13% in the median and were mostly too high, most of all in the magnets Fe and FeSn, at 1.7 and 2.6 times the measured."}, "notes": ["BoltzTraP2 interpolated the bands from 6930 irreducible k-points. The sums over the Fermi surface are at 300 K, without spin–orbit coupling. The plasma frequency is Drude's, unscreened. All electrons are taken to have one mean free path λ, which isn't calculated. Correlations that make electrons heavier are left out."], "structure": {"cell": {"a": 4.461, "c": 6.322}, "sites": [["Nb", "1a", 0, 0, 0], ["V", "1c", 0.5, 0.5, 0.5], ["W", "1b", 0.5, 0.5, 0], ["W", "1d", 0, 0, 0.5], ["W", "2g", 0, 0.5, 0.2547], ["Mo", "2g", 0, 0.5, 0.7458]], "relaxed_in": "r²SCAN", "starting_structure": "a calculated one from the Open Quantum Materials Database"}, "values": {"plasma_frequency_eV": 6.82, "rms_fermi_velocity_1e5_m_per_s": 8.16, "resistivity_times_mean_free_path_1e-16_ohm_m2": 9.41, "lowest_plasma_frequency_eV": 6.77, "highest_plasma_frequency_eV": 6.92, "resistivity_times_mean_free_path_along_best_axis_1e-16_ohm_m2": 9.16, "resistivity_times_mean_free_path_along_worst_axis_1e-16_ohm_m2": 9.54}, "ground_state": {"method": "r²SCAN", "program": "dft", "energy_above_hull_meV_per_atom": 19, "magnetic_order": "none"}, "notes_on_the_results": {"notes": ["The plasma frequency is 6.77 eV in the ab plane and 6.92 along c, with a root mean square of 6.82. On their own k-mesh, these sums have 0.42 states per eV and atom at the Fermi level.", "The resistivity times λ is 9.54 × 10⁻¹⁶ Ω m² in the ab plane and 9.16 along c, with a harmonic mean of 9.41."]}, "run_times": {"this_property": ["r²SCAN single point with band energies, 2 runs (8 atoms, 392 k-points): 23 s (bands at 72 k-points) and 28 s (bands at 168 k-points) on 4 vCPUs (AMD EPYC).", "r²SCAN single point with band energies, 14 runs (8 atoms, 392 k-points): from 12 s (bands at 396 k-points) to 36 s (bands at 1,386 k-points) on 16 vCPUs (AMD EPYC), summing to 5.5 min.", "BoltzTraP2, band interpolation and Boltzmann transport, 5 runs (8 atoms, 9 bands): from 10 s (72 irreducible k-points) to 62 s (2,520 irreducible k-points) on 4 vCPUs (AMD EPYC), summing to 2.1 min.", "BoltzTraP2, band interpolation and Boltzmann transport (8 atoms, 9 bands, 6,930 irreducible k-points): 6.0 min on 32 vCPUs (AMD EPYC).", "Together these used 4.9 vCPU-hours."]}}